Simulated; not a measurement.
{"formula": "Ti3O5", "space_group": "P1", "property": "refractive index and optical absorption", "method": {"name": "r²SCAN+U by independent particles, moved to HSE06's gap, without excitons, local fields, phonons or spin–orbit coupling", "program": "dft", "known_error": "We have no test on magnets, and in our tests on 54 other crystals with direct gaps over 1.2 eV, it missed the refractive index measured below the gap by 3% on average."}, "notes": ["In a magnet one shift for all transitions is crude, and those within an ion's own shell, which colour many such crystals, are missing.", "HSE06 can hold up moments and open a false gap in a compound that is really a metal, as many with one d electron or a mixed valence are.", "The onsets share the error of HSE06's gap. In our tests on seven magnetic oxides of Ti or V, HSE06's gap was 0.9 to 2.2 eV wider than the measured one.", "The remaining notes are on the crystal's structure and ground state.", "r²SCAN+U can choose the wrong magnetic order, or give one to a crystal that really has none.", "A U can give moments to a compound with one d electron that really has none, as it does the metal SrVO₃, and VO₂, whose ions really pair.", "With a U, an order of the d orbitals can distort a crystal far more than it really does."], "values": {"refractive_index_at_long_wavelengths": 2.42, "electronic_permittivity": 5.85, "refractive_index_at_589_nm": 1.98, "refractive_index_at_589_nm_by_polarisation": {"at 6° from c": 1.65, "nearly perpendicular to the ac plane": 2.13, "at 9° from a": 2.15}, "birefringence_at_long_wavelengths": 0.384, "birefringence_at_589_nm": 0.504, "abbe_number": null, "onset_of_direct_absorption_at_1_per_μm_eV": 1.41, "onset_above_band_gap_eV": 0.12, "onset_of_direct_absorption_at_10_per_μm_eV": 1.55, "direct_absorption_at_589_nm_per_μm": 17, "efficiency_of_an_ideal_solar_cell_0.5_μm_thick_by_direct_absorption_percent": 29.7}, "measured": ["Measured on Ti3O5 (C2/m): refractive index 2.32 (at 589 nm, greatest principal value).", "Measured on Ti3O5 (C2/m): refractive index 2.19 (at 589 nm, least principal value)."], "structure": {"cell": {"a": 3.82, "b": 5.309, "c": 9.997, "alpha": 90.74, "beta": 90.08, "gamma": 110.86}, "sites": [["Ti", "1a", 0, 0, 0], ["Ti", "1a", 0.0022, 0.006, 0.3739], ["Ti", "1a", 0.2737, 0.5471, 0.8732], ["Ti", "1a", 0.2776, 0.5465, 0.4974], ["Ti", "1a", 0.3276, 0.659, 0.1865], ["Ti", "1a", 0.9414, 0.8871, 0.6855], ["O", "1a", 0.0745, 0.1655, 0.5519], ["O", "1a", 0.0943, 0.1901, 0.8189], ["O", "1a", 0.1799, 0.3534, 0.3154], ["O", "1a", 0.1875, 0.3722, 0.0502], ["O", "1a", 0.3646, 0.733, 0.6936], ["O", "1a", 0.4377, 0.8744, 0.0079], ["O", "1a", 0.4532, 0.9068, 0.3669], ["O", "1a", 0.825, 0.6502, 0.5013], ["O", "1a", 0.8248, 0.6502, 0.865], ["O", "1a", 0.9045, 0.8129, 0.1926]], "relaxed_in": "r²SCAN+U (U = 1.4 eV on Ti)", "starting_structure": "a calculated one from the Materials Project"}, "ground_state": {"method": "r²SCAN+U", "program": "dft", "energy_above_hull_meV_per_atom": 0, "magnetic_order": "antiferromagnetic"}, "notes_on_the_results": {"notes": ["Every transition is moved up by 0.70 eV, which makes the least direct gap 1.41 eV, as in HSE06. The band gap in HSE06 is 1.29 eV, and without phonons nothing is absorbed between the two.", "The transition across r²SCAN+U's least direct gap is weak: its Kane energy 2|p|²/m is 0.02 eV, as a mean over polarisations. No transition at that point up to 3.0 eV higher has a mean Kane energy of 1 eV.", "Some polarisation reaches 1 per μm at 1.41 eV, and at 1.56 eV all of them do, a spread of 0.15 eV.", "Up to 8 eV, the mean ε₂, smoothed, has peaks of 4.7 at 1.9 eV, 0.61 at 4.0 eV and 4.9 at 6.3 eV.", "Light of 589 nm lies above the direct gap, so the index there is the real part of a complex one, which we haven't tested and which can change fast with the wavelength. The mean index doesn't rise from 656 nm to 486, where it is 2.72 and 1.97, so it has no Abbe number.", "Sunlight (AM1.5G) offers 36.1 mA/cm² above the band gap of 1.29 eV, of which a film 500 nm thick on a mirror, with no reflection at its front, absorbs 32.5. With only the radiative loss of a perfect absorber with that gap, a film's efficiency would be 29.7%.", "The remaining notes are on the crystal's structure and ground state.", "The crystal's structure is within 0.1 Å of space group Cm.", "The crystal's relaxation began in space group C2/m with 16 atoms in the primitive cell, and didn't keep that symmetry."]}, "run_times": {"this_property": ["HSE06 single point with band energies (32 atoms, 24 k-points, bands at 3 k-points, spin-polarised): 31 min on 16 vCPUs (AMD EPYC).", "r²SCAN+U single point with independent-particle optics, 2 runs (32 atoms, 96 k-points, spin-polarised): 6.4 min (1 k-point for the optics, 100 empty bands) and 2.5 h (146 empty bands) on 16 vCPUs.", "Together these used 51 vCPU-hours."]}}